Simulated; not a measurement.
{"formula": "HfZr3As4", "space_group": "P3m1", "property": "Bader charges", "method": {"name": "r²SCAN, with Bader's analysis of the density", "program": "our DFT code", "known_error": "In our tests on over 100 crystals, our DFT code's and VASP's mean charges of an element differed by 0.01 e in the median, and by about 0.3 e at most, in perchlorates, where our DFT code's match a calculation with all the electrons."}, "notes": ["Sites are numbered by element in the order of the structure's list, and are given only where an element's atoms differ by 0.05 e or more.", "A Bader charge is not an oxidation state: in a salt it's usually smaller, and in an alloy it also counts how the atoms share the space.", "Our own script averages the atoms' charges, and gives any maximum of the density on a bond between two like atoms of a non-metal or metalloid to those atoms.", "Electrons between the atoms, as in an electride, count as an atom's unless the density has a maximum there.", "The values leave out spin–orbit coupling."], "values": {"mean_charges_e": {"Hf": 1.71, "Zr": 1.64, "As": -1.66}, "charges_of_unlike_sites_e": {"As1": -1.54, "As2": -1.55, "As3": -1.76, "As4": -1.78}, "mean_basin_volumes_Å3": {"Hf": 14.2, "Zr": 14.5, "As": 26.2}}, "structure": {"cell": {"a": 3.822, "c": 12.843}, "sites": [["Hf", "1a", 0, 0, 0], ["Zr", "1a", 0, 0, 0.2649], ["Zr", "1b", "1/3", "2/3", 0.499], ["Zr", "1b", "1/3", "2/3", 0.7667], ["As", "1a", 0, 0, 0.6332], ["As", "1b", "1/3", "2/3", 0.1299], ["As", "1c", "2/3", "1/3", 0.382], ["As", "1c", "2/3", "1/3", 0.8856]], "relaxed_in": "r²SCAN", "starting_structure": "a calculated one from the Open Quantum Materials Database"}, "ground_state": {"method": "r²SCAN", "program": "our DFT code", "energy_above_hull_meV_per_atom": 0, "magnetic_order": "none"}, "run_times": {"this_property": ["Our DFT code, r²SCAN single point with Bader charges (8 atoms, 676 k-points): 37 s on 4 vCPUs (AMD EPYC)."]}}